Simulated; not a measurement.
{"formula": "TbTmS2Br2", "space_group": "Pmm2", "property": "effective masses", "method": {"name": "r²SCAN+rVV10 without spin–orbit coupling or phonons, as the bare bands' conductivity masses, averaged over each edge's carriers at 300 K", "program": "Our DFT code and BoltzTraP2 26.3.1", "known_error": "We have no test with 4f electrons in the core, and in our tests against HSE06 with spin–orbit coupling, r²SCAN's mean masses were 8% off for the electrons of 12 semiconductors and 13% off for the holes of nine, which were mostly too light."}, "notes": ["The layers lie in the ab plane.", "A carrier's mass is the harmonic mean over directions.", "The distance to the next band is the least at one k-point, among the states within 0.1 eV of the edge.", "Real 4f levels, which are left out, can lie within the gap, and then take the place of a band edge.", "The remaining notes are on the crystal's structure and ground state.", "Tb and Tm are calculated as trivalent, with their 4f electrons held in the core, so those moments and levels are left out. Their PAW files are pslibrary's, regenerated with an added f projector that was set by agreement with VASP.", "Tm's empty 4f level may really lie below the conduction band, and narrow the gap.", "The gap in r²SCAN+rVV10 is usually too narrow, unless a real 4f level lies inside it."], "caution": "The crystal's structure or ground state is in some doubt; see the notes after the results.", "values": {"electron_mass_mₑ": 0.81, "electron_masses_by_direction_mₑ": {"along a": 0.5, "along c": 0.93, "along b": 1.6}, "electron_mass_within_layers_mₑ": 0.76, "electron_density_of_states_mass_mₑ": 0.95, "effective_density_of_conduction_states_at_300_K_per_cm3": 2.3e+19, "conduction_bottom_at": "Γ", "distance_to_the_next_conduction_band_eV": 0.19, "hole_mass_mₑ": 0.57, "hole_masses_by_direction_mₑ": {"along b": 0.24, "along a": 1.0, "along c": 16}, "hole_mass_within_layers_mₑ": 0.38, "hole_density_of_states_mass_mₑ": 1.2, "effective_density_of_valence_states_at_300_K_per_cm3": 3.4e+19, "valence_top_at": "Γ", "distance_to_the_next_valence_band_eV": 0.02}, "structure": {"cell": {"a": 4.022, "b": 5.329, "c": 8.005}, "sites": [["Tb", "1a", 0, 0, 0], ["Tm", "1d", 0.5, 0.5, 0.2807], ["S", "1b", 0, 0.5, 0.0561], ["S", "1c", 0.5, 0, 0.2339], ["Br", "1b", 0, 0.5, 0.5183], ["Br", "1c", 0.5, 0, 0.7549]], "relaxed_in": "r²SCAN+rVV10", "starting_structure": "a calculated one from the Open Quantum Materials Database"}, "ground_state": {"method": "r²SCAN+rVV10", "program": "our DFT code", "energy_above_hull_meV_per_atom": 11, "magnetic_order_without_4f_moments": "none"}, "notes_on_the_results": {"notes": ["The remaining notes are on the crystal's structure and ground state.", "The crystal's relaxation moved far from the starting structure."]}, "run_times": {"this_property": ["Our DFT code, r²SCAN+rVV10 single point with band energies (6 atoms, 48 k-points, bands at 66 k-points): 14 s on 4 vCPUs (Intel Xeon).", "Our DFT code, r²SCAN+rVV10 single point with band energies, 5 runs (6 atoms, 48 k-points): from 9 s (bands at 254 k-points) to 20 s (bands at 283 k-points) on 16 vCPUs (Intel Xeon), summing to 69 s.", "BoltzTraP2, band interpolation and Boltzmann transport (6 atoms, 5 bands, 825 irreducible k-points): 24 s on 4 vCPUs (AMD EPYC).", "Together these used 21 vCPU-minutes."]}}